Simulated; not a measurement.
{"fragment": "CH2CCH2", "formula": "C3H4", "face": "tetragonal MoSi₂(110)", "about": "Part of a network of reactions for the thermal atomic layer deposition of MoSi2 on itself. The slab was cut from the crystal at rev-vdW-DF2's lattice (a = 3.215, c = 7.867 Å), and is 6.8 Å thick, with its lowest 50% of atoms held and Mo and Si outermost. In rev-vdW-DF2 its surface energy is 8% above that of the lowest face that was tried, (112), at chemical potentials midway between those of the film's equilibria with its two neighbouring solids. In rev-vdW-DF2's tests of this slab with Cl, CO and an adatom, a finer k-mesh than the energies' moved an energy of adsorption by up to 0.005 eV (0.2%), a wider cell (where the site was the same) by 0.007 eV (0.3%), and more held layers by 0.04 eV (2.1%), where the percentages are of those energies' mean size. The film is taken to be this form of the crystal, though it may grow in another, or be amorphous.", "method": "Plane-wave PAW DFT. rev-vdW-DF2 made the structures and vibrations, from starts that learned potentials proposed, and r²SCAN+rVV10, optB88-vdW and RPBE are single points on those structures. optB88-vdW is close kin to rev-vdW-DF2, so their agreement shows little, and RPBE has no dispersion, so it binds large fragments too weakly. A star marks what is adsorbed. Each fragment is alone in its cell on a clean face, where a film that grows is crowded and rough. Energies are electronic, with no zero-point energy unless they say so. The slab is Mo28Si56, with its lowest 42 atoms held, in a cell of 1.25 nm² by 22.5 Å, with a dipole correction. Its k-mesh is 2×2 shifted for structures and 3×3 for energies, which are extrapolated from a Gaussian smearing of 0.2 eV. Each energy had a search for lower electronic states. rev-vdW-DF2's also tested for a magnet, and the other methods have spin only where it found one. Free molecules and solids were relaxed in rev-vdW-DF2 too, in cells and meshes of their own, and each method has one cutoff for them and the slab. Atoms count as bonded within 1.22 times the sum of their covalent radii plus 0.1 Å, and hollows of different stacking aren't told apart. Wavenumbers are with the slab held still, so by the reduced mass the stretch of a bond to one of its atoms is too low, by up to about half where that atom is much the lighter.", "search": "The learned potential PET-MAD relaxed 112 starts, which were made by docking it at random sites. It then tried 64 changes to the lowest. Another learned potential relaxed 144 more starts. DFT relaxed 2 of the proposed structures.", "known_errors": ["Against 9 binding energies of H, O and small molecules on Ru, Rh and Ir, derived from measurements, the mean absolute error was 0.33 eV (29% of the mean size) in rev-vdW-DF2, 0.49 (43%) in r²SCAN+rVV10, 0.33 (29%) in optB88-vdW and 0.29 (25%) in RPBE. In rev-vdW-DF2, all of them were too strong. RPBE's error is mostly that of NH₃ and two alkanes, which it binds too weakly or not at all. In rev-vdW-DF2, 7 differences between them of over 0.2 eV (0.61 on average) were 25% off, and 100% had the right sign. So rev-vdW-DF2 missed our pass mark (0.2 eV and 25%, with differences under 50% off and 85% right in sign). Trends between faces are barely tested. No measured case had a halogen, a precursor or a large ligand, or was on Mo or a compound.", "A random 75 early fragments were searched again, about three times as hard and from another seed. In rev-vdW-DF2 that found a state over 0.1 eV lower (3% of a mean formation energy) in 6 of them, by at most 0.8 eV. The larger ones among them had had about 50 to 65 starts on PET-MAD, where later ones have 112."], "first_starts_that_became_something_else_on_PET-MAD": {"cyclo[CCH2CH2]*": 1}, "adsorption_energy_eV": {"reaction": "CH2CCH2(g) → CH2CCH2*", "rev-vdW-DF2": -2.44, "r²SCAN+rVV10": -2.63, "optB88-vdW": -2.32, "RPBE": -1.38, "range": "1.25 eV, 57% of their mean size (0.31 eV without RPBE)", "signs": "agree"}, "formation_energy_eV": {"reaction": "3 CH4(g) → CH2CCH2* + 4 H2(g)", "rev-vdW-DF2": 2.27, "r²SCAN+rVV10": 2.57, "optB88-vdW": 2.32, "RPBE": 3.47, "range": "1.20 eV, 45% of their mean size (0.30 eV without RPBE)", "signs": "agree"}, "desorption": {"about": "Whole, by detailed balance with an ideal gas, assuming that every collision sticks with no barrier, on 15 sites a nm². It may react sooner. The adsorbate's atoms vibrate harmonically on a rigid slab, with imaginary modes and those under 50 cm⁻¹ raised to that, which understates the entropy of what is loosely bound.", "°C": [200, 300, 400], "rev-vdW-DF2_zero_point_change_on_adsorbing_eV": 0.05, "free_energy_of_adsorption_at_10_Pa_eV": {"rev-vdW-DF2": [-1.09, -0.81, -0.53], "r²SCAN+rVV10": [-1.28, -1.0, -0.72], "optB88-vdW": [-0.97, -0.69, -0.41], "RPBE": [-0.02, 0.26, 0.53]}, "log10_rate_constant_per_s": {"rev-vdW-DF2": [-7.5, -3.0, 0.1], "r²SCAN+rVV10": [-9.5, -4.7, -1.4], "optB88-vdW": [-6.2, -2.0, 0.9], "RPBE": [3.9, 6.3, 8.0], "range": [13.4, 11.0, 9.4], "range_without_RPBE": [3.3, 2.7, 2.3]}}, "in_rev-vdW-DF2": {"bonded": "C to 1 Mo and 1 Si (×2); H to 1 Mo; C to 1 Mo", "bonds_to_the_slab_Å": {"C1–Si(s)": [1.95], "C1–Mo(s)": [2.59], "H3–Mo(s)": [2.14], "C4–Si(s)": [1.88], "C4–Mo(s)": [2.44], "C5–Mo(s)": [2.39]}, "own_bonds_Å": {"C1–H2": 1.1, "C1–H3": 1.15, "C1–C4": 1.49, "C4–C5": 1.4, "C5–H6": 1.09, "C5–H7": 1.1}, "bader_charge_e": -1.54, "bader_charges_e": {"C1": -0.64, "H2": 0.04, "H3": -0.04, "C4": -0.78, "C5": -0.19, "H6": 0.03, "H7": 0.03}, "work_function_eV": {"clean": 4.45, "with_it": 4.25}, "d_band_centre_of_the_bonded_atoms_when_clean_eV": -0.11, "largest_move_of_a_slab_atom_Å": 0.21, "wavenumbers_cm-1": "169 212 295 320 418 468 552 634 651 817 886 952 1052 1123 1309 1380 1449 2474 2934 2998 3070", "poses_and_their_eV_above_it_on_the_structures_mesh": [["C to 1 Mo and 1 Si (×2); H to 1 Mo; C to 1 Mo", 0.0], ["C to 1 Mo and 1 Si (×2); H to 1 Mo; C to 1 Mo", 0.41]], "structure_Å": "C1 0.00 0.00 1.69; H2 0.79 -0.01 2.46; H3 -0.64 -0.92 1.91; C4 -0.84 1.22 1.56; C5 -0.65 2.43 2.24; H6 -1.48 3.13 2.37; H7 0.13 2.49 3.01; Si(s) 0.89 0.30 -0.02; Mo(s) -0.89 -1.69 -0.07; Si(s) -1.92 0.89 0.05; Mo(s) -0.05 2.88 -0.04"}, "run_times": ["a search for a fragment's poses with the learned potential PET-MAD (91 atoms): 502 s on 16 vCPUs (AMD EPYC).", "relaxations with a learned potential, and not DFT (91 atoms): 18 s on one shared H100.", "rev-vdW-DF2 relaxation of a slab, 3 runs (84 to 91 atoms): 23 to 116 s each on 16 vCPUs (AMD EPYC, Intel Xeon).", "rev-vdW-DF2 single point on a slab, with a search for lower electronic states, 3 runs (84 to 91 atoms): 35 to 426 s each on 16 vCPUs (AMD EPYC, Intel Xeon).", "r²SCAN+rVV10 single point on a slab, with a search for lower electronic states, 2 runs (84 to 91 atoms): 145 to 251 s each on 16 vCPUs (AMD EPYC, Intel Xeon).", "optB88-vdW single point on a slab, with a search for lower electronic states, 2 runs (84 to 91 atoms): 63 to 138 s each on 16 vCPUs (Intel Xeon).", "RPBE single point on a slab, with a search for lower electronic states, 2 runs (84 to 91 atoms): 101 to 102 s each on 16 vCPUs (Intel Xeon).", "rev-vdW-DF2 force constants of an adsorbate by finite differences in the DFT code, 2 runs (91 atoms): 515 to 539 s each on 16 vCPUs (AMD EPYC, Intel Xeon)."]}